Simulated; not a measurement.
{"formula": "Ti2FeNiIr2In2", "space_group": "P-4m2", "property": "magnetocrystalline anisotropy and orbital moments", "method": {"name": "r²SCAN with spin–orbit coupling, in the projected form, by second variation, summed by tetrahedra", "program": "dft", "known_error": "On 20 ferromagnetic metals in our tests, given their measured structures and orders, it had the measured easy direction for 16 and the anisotropy constant within a factor of two for 10, but another order can reverse its sign. r²SCAN has no unique form for spins that can tilt. On 60 random magnets with small cells, in the DFT code but with smearing, older PAW data and coarser k-meshes, the spin–orbit part in its multicollinear form, which we trust less, differed from the projected form's by a median of 21%, and had the other sign for 6. In the projected form, second variation came within 10% of self-consistent runs for 56 of the 58 of those that had both."}, "notes": ["In the calculated order, spins are opposed in all of the Fe–Fe pairs at 4.40 Å and in none at 6.22 Å. The real crystal's pattern can be another.", "With so heavy an element, second variation can be a third off a self-consistent result.", "The anisotropy is for 0 K, and includes the dipolar energy. We haven't tested the orbital moments against measurements.", "An element's sites are numbered as they come in the structure.", "The remaining notes are on the crystal's structure and ground state.", "r²SCAN puts the magnetic metals Cr, Fe and Co too low in energy beside many of their compounds, so one that has been made can seem unstable, most of all where that element is among its competing phases.", "r²SCAN can give a metal moments that are too large, or that the real one lacks, and can choose the wrong order."], "structure": {"cell": {"a": 4.4, "c": 6.258}, "sites": [["Ti", "2g", 0, 0.5, 0.2455], ["Fe", "1a", 0, 0, 0], ["Ni", "1c", 0.5, 0.5, 0.5], ["Ir", "1b", 0.5, 0.5, 0], ["Ir", "1d", 0, 0, 0.5], ["In", "2g", 0, 0.5, 0.7471]], "relaxed_in": "r²SCAN", "starting_structure": "a calculated one from the Open Quantum Materials Database"}, "values": {"anisotropy_constant_MJ_per_m3": 0.82, "anisotropy_energy_meV_per_magnetic_atom": 0.62, "easy_axis": "c", "direction_is_clear_of_the_k_point_error": true, "orbital_moments_μB": {"spins along c": {"Fe": 0.06, "Ir2": 0.017}, "spins along a": {"Fe": 0.059, "Ir2": 0.024}}}, "ground_state": {"method": "r²SCAN", "program": "dft", "energy_above_hull_meV_per_atom": 106, "magnetic_order": "antiferromagnetic"}, "notes_on_the_results": {"notes": ["Spin–orbit coupling is added to the collinear state by second variation. In r²SCAN the spin moments within atomic spheres are Fe ±2.45, Ir2 ±0.13 μB.", "The easy axis is c. Spins at right angles to it, along a, cost 0.62 meV per magnetic atom more, so K = 0.82 MJ/m³, to within about 0.05 from the k-points and how they are summed.", "In meV per magnetic atom, the energy along a less that along c is made of +0.61 from spin–orbit coupling in second variation with smearing, +0.00 from removing the smearing and +0.01 from the dipolar fields between the atoms (without a sample's shape). Half the change in each element's spin–orbit energy is Ti −0.02, Fe −0.02, Ni +0.04, Ir +0.52, In +0.01. That splits what two elements cause together equally between them, and would add up to the first part if second order were exact.", "Orbital moments are means over a site's atoms, projected on orthogonalised (Löwdin) atomic orbitals, in second variation, and positive where parallel to the atom's spin.", "The dipolar part is summed over the spin density of the run without spin–orbit coupling. It leaves out each atom's field on itself, taking an atom to be all the points that lie nearest to it.", "In its projected form, r²SCAN sees the spin density only along the direction that is being tested, so a tilt of the spins away from that direction has no exchange field.", "The finest k-mesh has 1,728 points. The directions' energies are summed on it by tetrahedra, which have no smearing but converge more slowly with the k-mesh. The density, the spin and orbital moments and the elements' shares have a Gaussian smearing of 0.1 eV. The PAW data and the cutoff, of 627 eV, are the defaults of the DFT code."]}, "run_times": {"this_property": ["r²SCAN single point (16 atoms, 216 k-points, spin-polarised): 53 s on 8 vCPUs (Intel Xeon).", "NumPy and SciPy, dipolar sum over the spin density: 9 s on 8 vCPUs (Intel Xeon).", "r²SCAN single point with force-theorem magnetic anisotropy, continued from the converged state (16 atoms, 216 k-points, 1,728-point k-mesh for the non-self-consistent bands, spin-polarised): 12 min on 8 vCPUs (Intel Xeon).", "Together these used 1.8 vCPU-hours."]}}